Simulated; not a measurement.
{"material": "amorphous P₀.₈Nb₀.₂O₂.₅ on GaN", "family": "amorphous insulators on GaN and silicon carbide", "design": {"channel": "GaN", "host": "P", "guest": "Nb", "share": 0.2, "nitrogen": 0}, "what": "one periodic stack of amorphous P₀.₈Nb₀.₂O₂.₅ and GaN(0001), with two interfaces", "formula": "Ga120Nb6H18N120O84P24", "method": "Quenched from the melt with the learned potential PET-MAD, and partly relaxed in r²SCAN with the channel's inner planes held. The barriers use this stack's line-up, HSE06 edges for the channel, and dielectric-dependent PBE0 edges for the vibrating glass. The channel is two mirrored halves, whose backs are capped with hydrogen and face each other across a gap.", "check_against_measurements": {"summary": "Barriers for holes were compared with 18 photoemission values from three groups, mostly of simple oxides on GaN. A change of insulator within one group's values was 0.63 eV off, against 1.03 eV for predicting no change, but among the metal oxides alone it was hardly better than predicting no change. Barriers for electrons failed the same check (1.6 eV off, no better than no change), and oxynitrides, the interface's own dipole and the other properties are unchecked.", "properties": {"barrier for holes": {"bar": "missed, with an error in a change of 0.63 eV, where 0.5 was allowed and predicting no change gives 1.03", "least_change_taken_as_resolved": "0.65 eV"}}, "failed": {"barrier for electrons": "an error in a change of 1.63 eV, against a bar of 0.50 and 1.60 for predicting no change"}}, "known_limit": "Against 12 measured cases on GaN and SiC, ten of this method's conduction edges were within about 0.8 eV, as often high as low. MgO's was about 3 eV too low, and that of an oxide of Al and Ti 1.5 eV too high. So a change in the barrier for electrons between insulators was no better than predicting none.", "caveats": ["By our own rule, a cell is partly crystallised if its cations' strongest Bragg peak is over half a perfect crystal's. Glassy ones have 0.15 to 0.4 of it, and some lie between.", "The hybrid's gaps of these glasses can miss those of real films by about 2 eV either way. Silica's is 9.9 eV against a measured 8.9 (Afanas'ev and Stesmans, 2000), and MgO's barriers on GaN are 2.3 eV for holes and 0.1 for electrons, against a measured 1.2 and 2.8 (Supardan and colleagues, 2019)."], "quench_ps": 13.8, "partly_crystallised": false, "strongest_bragg_peak_of_the_cations": 0.344, "barriers_ev": {"electrons": 3.113, "holes": 0.589}, "r2scan_gap_at_one_k_point_ev": 0.424, "largest_force_left_ev_angstrom": 0.433, "structure_from_learned_potential": {"lattice_angstrom": [[9.567, 5.524, 0.0], [-9.567, 5.524, 0.0], [0.0, 0.0, 47.489]], "sites_fractional": [["Ga", 0.0029, 0.4986, 0.59], ["Ga", 0.1612, 0.8352, 0.5922], ["Ga", 0.0023, 0.0017, 0.5912], ["Ga", 0.1661, 0.3314, 0.5893], ["Ga", 0.3378, 0.6744, 0.5923], ["Ga", 0.3412, 0.1663, 0.5882], ["Ga", 0.4975, 0.4972, 0.5926], ["Ga", 0.6652, 0.8338, 0.591], ["Ga", 0.509, 0.005, 0.5898], ["Ga", 0.6708, 0.3308, 0.5891], ["Ga", 0.8302, 0.664, 0.5905], ["Ga", 0.8362, 0.1663, 0.586], ["N", 0.1689, 0.6702, 0.5788], ["N", 0.3384, 0.9963, 0.5766], ["N", 0.1712, 0.1662, 0.5772], ["N", 0.333, 0.5028, 0.579], ["N", 0.5013, 0.8354, 0.5769], ["N", 0.5068, 0.3385, 0.5772], ["N", 0.6621, 0.6646, 0.578], ["N", 0.8327, 0.9968, 0.5764], ["N", 0.6707, 0.1677, 0.5746], ["N", 0.8367, 0.5014, 0.5776], ["N", 0.9934, 0.8319, 0.5776], ["N", 0.0023, 0.3351, 0.5756], ["Ga", 0.1679, 0.6681, 0.5369], ["Ga", 0.3341, 0.9986, 0.536], ["Ga", 0.1668, 0.166, 0.536], ["Ga", 0.3339, 0.5012, 0.5368], ["Ga", 0.5002, 0.8337, 0.5361], ["Ga", 0.5012, 0.3348, 0.536], ["Ga", 0.6656, 0.6663, 0.5366], ["Ga", 0.8328, 0.9983, 0.5356], ["Ga", 0.6663, 0.1663, 0.5346], ["Ga", 0.834, 0.5005, 0.5361], ["Ga", 0.9992, 0.8332, 0.5364], ["Ga", 0.0006, 0.3342, 0.535], ["N", 0.0, 0.5, 0.5227], ["N", 0.1667, 0.8333, 0.5227], ["N", 0.0, 0.0, 0.5227], ["N", 0.1667, 0.3333, 0.5227], ["N", 0.3333, 0.6667, 0.5227], ["N", 0.3333, 0.1667, 0.5227], ["N", 0.5, 0.5, 0.5227], ["N", 0.6667, 0.8333, 0.5227], ["N", 0.5, 0.0, 0.5227], ["N", 0.6667, 0.3333, 0.5227], ["N", 0.8333, 0.6667, 0.5227], ["N", 0.8333, 0.1667, 0.5227], ["Ga", 0.0, 0.5, 0.4814], ["Ga", 0.1667, 0.8333, 0.4814], ["Ga", 0.0, 0.0, 0.4814], ["Ga", 0.1667, 0.3333, 0.4814], ["Ga", 0.3333, 0.6667, 0.4814], ["Ga", 0.3333, 0.1667, 0.4814], ["Ga", 0.5, 0.5, 0.4814], ["Ga", 0.6667, 0.8333, 0.4814], ["Ga", 0.5, 0.0, 0.4814], ["Ga", 0.6667, 0.3333, 0.4814], ["Ga", 0.8333, 0.6667, 0.4814], ["Ga", 0.8333, 0.1667, 0.4814], ["N", 0.1667, 0.6667, 0.468], ["N", 0.3333, 1.0, 0.468], ["N", 0.1667, 0.1667, 0.468], ["N", 0.3333, 0.5, 0.468], ["N", 0.5, 0.8333, 0.468], ["N", 0.5, 0.3333, 0.468], ["N", 0.6667, 0.6667, 0.468], ["N", 0.8333, 1.0, 0.468], ["N", 0.6667, 0.1667, 0.468], ["N", 0.8333, 0.5, 0.468], ["N", 0.0, 0.8333, 0.468], ["N", 1.0, 0.3333, 0.468], ["Ga", 0.1667, 0.6667, 0.4268], ["Ga", 0.3333, 1.0, 0.4268], ["Ga", 0.1667, 0.1667, 0.4268], ["Ga", 0.3333, 0.5, 0.4268], ["Ga", 0.5, 0.8333, 0.4268], ["Ga", 0.5, 0.3333, 0.4268], ["Ga", 0.6667, 0.6667, 0.4268], ["Ga", 0.8333, 1.0, 0.4268], ["Ga", 0.6667, 0.1667, 0.4268], ["Ga", 0.8333, 0.5, 0.4268], ["Ga", 0.0, 0.8333, 0.4268], ["Ga", 1.0, 0.3333, 0.4268], ["N", 0.0, 0.5, 0.4133], ["N", 0.1667, 0.8333, 0.4133], ["N", 0.0, 0.0, 0.4133], ["N", 0.1667, 0.3333, 0.4133], ["N", 0.3333, 0.6667, 0.4133], ["N", 0.3333, 0.1667, 0.4133], ["N", 0.5, 0.5, 0.4133], ["N", 0.6667, 0.8333, 0.4133], ["N", 0.5, 0.0, 0.4133], ["N", 0.6667, 0.3333, 0.4133], ["N", 0.8333, 0.6667, 0.4133], ["N", 0.8333, 0.1667, 0.4133], ["Ga", 0.0, 0.5, 0.3721], ["Ga", 0.1667, 0.8333, 0.3721], ["Ga", 0.0, 0.0, 0.3721], ["Ga", 0.1667, 0.3333, 0.3721], ["Ga", 0.3333, 0.6667, 0.3721], ["Ga", 0.3333, 0.1667, 0.3721], ["Ga", 0.5, 0.5, 0.3721], ["Ga", 0.6667, 0.8333, 0.3721], ["Ga", 0.5, 0.0, 0.3721], ["Ga", 0.6667, 0.3333, 0.3721], ["Ga", 0.8333, 0.6667, 0.3721], ["Ga", 0.8333, 0.1667, 0.3721], ["N", 0.1667, 0.6667, 0.3586], ["N", 0.3333, 1.0, 0.3586], ["N", 0.1667, 0.1667, 0.3586], ["N", 0.3333, 0.5, 0.3586], ["N", 0.5, 0.8333, 0.3586], ["N", 0.5, 0.3333, 0.3586], ["N", 0.6667, 0.6667, 0.3586], ["N", 0.8333, 1.0, 0.3586], ["N", 0.6667, 0.1667, 0.3586], ["N", 0.8333, 0.5, 0.3586], ["N", 0.0, 0.8333, 0.3586], ["N", 1.0, 0.3333, 0.3586], ["H", 0.3333, 1.0, 0.3371], ["H", 0.1667, 0.1667, 0.3371], ["H", 0.3333, 0.5, 0.3371], ["H", 0.5, 0.8333, 0.3371], ["H", 0.6667, 0.6667, 0.3371], ["H", 0.6667, 0.1667, 0.3371], ["H", 0.8333, 0.5, 0.3371], ["H", 0.0, 0.8333, 0.3371], ["H", 1.0, 0.3333, 0.3371], ["Ga", 0.9948, 0.498, 0.9995], ["Ga", 0.171, 0.8337, 0.9984], ["Ga", 0.9925, 0.9951, 0.9989], ["Ga", 0.1623, 0.3375, 0.0013], ["Ga", 0.3333, 0.6628, 0.0028], ["Ga", 0.3332, 0.1781, 0.9997], ["Ga", 0.5041, 0.5049, 0.0043], ["Ga", 0.6618, 0.8388, 0.9989], ["Ga", 0.4984, 0.0023, 0.0026], ["Ga", 0.6645, 0.3323, 0.9993], ["Ga", 0.8346, 0.6682, 0.9996], ["Ga", 0.837, 0.1648, 0.9996], ["N", 0.1642, 0.6637, 0.013], ["N", 0.3309, 0.0075, 0.0123], ["N", 0.16, 0.1663, 0.0119], ["N", 0.3332, 0.4961, 0.0158], ["N", 0.4959, 0.8332, 0.0147], ["N", 0.502, 0.3342, 0.0146], ["N", 0.6718, 0.6768, 0.0129], ["N", 0.8293, 0.9971, 0.014], ["N", 0.6704, 0.1688, 0.0128], ["N", 0.8284, 0.4993, 0.0134], ["N", 0.0039, 0.8344, 0.0121], ["N", 0.9947, 0.3342, 0.0143], ["Ga", 0.1657, 0.666, 0.0545], ["Ga", 0.3323, 0.0009, 0.0543], ["Ga", 0.1654, 0.1663, 0.0541], ["Ga", 0.3328, 0.499, 0.056], ["Ga", 0.5003, 0.8332, 0.0553], ["Ga", 0.5006, 0.3325, 0.0553], ["Ga", 0.6688, 0.6696, 0.0546], ["Ga", 0.8327, 0.9996, 0.0546], ["Ga", 0.6685, 0.1679, 0.0544], ["Ga", 0.8324, 0.4996, 0.0545], ["Ga", 0.0009, 0.8338, 0.0539], ["Ga", 0.9988, 0.3335, 0.0549], ["N", 0.0, 0.5, 0.0682], ["N", 0.1667, 0.8333, 0.0682], ["N", 0.0, 0.0, 0.0682], ["N", 0.1667, 0.3333, 0.0682], ["N", 0.3333, 0.6667, 0.0682], ["N", 0.3333, 0.1667, 0.0682], ["N", 0.5, 0.5, 0.0682], ["N", 0.6667, 0.8333, 0.0682], ["N", 0.5, 0.0, 0.0682], ["N", 0.6667, 0.3333, 0.0682], ["N", 0.8333, 0.6667, 0.0682], ["N", 0.8333, 0.1667, 0.0682], ["Ga", 0.0, 0.5, 0.1094], ["Ga", 0.1667, 0.8333, 0.1094], ["Ga", 0.0, 0.0, 0.1094], ["Ga", 0.1667, 0.3333, 0.1094], ["Ga", 0.3333, 0.6667, 0.1094], ["Ga", 0.3333, 0.1667, 0.1094], ["Ga", 0.5, 0.5, 0.1094], ["Ga", 0.6667, 0.8333, 0.1094], ["Ga", 0.5, 0.0, 0.1094], ["Ga", 0.6667, 0.3333, 0.1094], ["Ga", 0.8333, 0.6667, 0.1094], ["Ga", 0.8333, 0.1667, 0.1094], ["N", 0.1667, 0.6667, 0.1229], ["N", 0.3333, 1.0, 0.1229], ["N", 0.1667, 0.1667, 0.1229], ["N", 0.3333, 0.5, 0.1229], ["N", 0.5, 0.8333, 0.1229], ["N", 0.5, 0.3333, 0.1229], ["N", 0.6667, 0.6667, 0.1229], ["N", 0.8333, 1.0, 0.1229], ["N", 0.6667, 0.1667, 0.1229], ["N", 0.8333, 0.5, 0.1229], ["N", 0.0, 0.8333, 0.1229], ["N", 1.0, 0.3333, 0.1229], ["Ga", 0.1667, 0.6667, 0.1641], ["Ga", 0.3333, 1.0, 0.1641], ["Ga", 0.1667, 0.1667, 0.1641], ["Ga", 0.3333, 0.5, 0.1641], ["Ga", 0.5, 0.8333, 0.1641], ["Ga", 0.5, 0.3333, 0.1641], ["Ga", 0.6667, 0.6667, 0.1641], ["Ga", 0.8333, 1.0, 0.1641], ["Ga", 0.6667, 0.1667, 0.1641], ["Ga", 0.8333, 0.5, 0.1641], ["Ga", 0.0, 0.8333, 0.1641], ["Ga", 1.0, 0.3333, 0.1641], ["N", 0.0, 0.5, 0.1776], ["N", 0.1667, 0.8333, 0.1776], ["N", 0.0, 0.0, 0.1776], ["N", 0.1667, 0.3333, 0.1776], ["N", 0.3333, 0.6667, 0.1776], ["N", 0.3333, 0.1667, 0.1776], ["N", 0.5, 0.5, 0.1776], ["N", 0.6667, 0.8333, 0.1776], ["N", 0.5, 0.0, 0.1776], ["N", 0.6667, 0.3333, 0.1776], ["N", 0.8333, 0.6667, 0.1776], ["N", 0.8333, 0.1667, 0.1776], ["Ga", 0.0, 0.5, 0.2188], ["Ga", 0.1667, 0.8333, 0.2188], ["Ga", 0.0, 0.0, 0.2188], ["Ga", 0.1667, 0.3333, 0.2188], ["Ga", 0.3333, 0.6667, 0.2188], ["Ga", 0.3333, 0.1667, 0.2188], ["Ga", 0.5, 0.5, 0.2188], ["Ga", 0.6667, 0.8333, 0.2188], ["Ga", 0.5, 0.0, 0.2188], ["Ga", 0.6667, 0.3333, 0.2188], ["Ga", 0.8333, 0.6667, 0.2188], ["Ga", 0.8333, 0.1667, 0.2188], ["N", 0.1667, 0.6667, 0.2322], ["N", 0.3333, 1.0, 0.2322], ["N", 0.1667, 0.1667, 0.2322], ["N", 0.3333, 0.5, 0.2322], ["N", 0.5, 0.8333, 0.2322], ["N", 0.5, 0.3333, 0.2322], ["N", 0.6667, 0.6667, 0.2322], ["N", 0.8333, 1.0, 0.2322], ["N", 0.6667, 0.1667, 0.2322], ["N", 0.8333, 0.5, 0.2322], ["N", 0.0, 0.8333, 0.2322], ["N", 1.0, 0.3333, 0.2322], ["H", 0.3333, 1.0, 0.2537], ["H", 0.1667, 0.1667, 0.2537], ["H", 0.3333, 0.5, 0.2537], ["H", 0.5, 0.8333, 0.2537], ["H", 0.6667, 0.6667, 0.2537], ["H", 0.6667, 0.1667, 0.2537], ["H", 0.8333, 0.5, 0.2537], ["H", 0.0, 0.8333, 0.2537], ["H", 1.0, 0.3333, 0.2537], ["O", 0.6537, 0.2227, 0.7617], ["O", 0.7186, 0.88, 0.6809], ["O", 0.2644, 0.0719, 0.7094], ["O", 0.3972, 0.1747, 0.6257], ["O", 0.4693, 0.9866, 0.8741], ["O", 0.4221, 0.0973, 0.8135], ["O", 0.8138, 0.7127, 0.676], ["P", 0.5518, 0.9255, 0.9449], ["O", 0.3306, 0.9938, 0.6629], ["P", 0.8186, 0.8192, 0.754], ["O", 0.7634, 0.7676, 0.7224], ["O", 0.5158, 0.3792, 0.9232], ["P", 0.9034, 0.5799, 0.9429], ["O", 0.0874, 0.2143, 0.7867], ["O", 0.3383, 0.4454, 0.9319], ["O", 0.2043, 0.572, 0.9247], ["O", 0.3221, 0.6447, 0.6864], ["P", 0.4288, 0.3915, 0.9472], ["O", 0.8571, 0.5252, 0.6621], ["P", 0.3035, 0.938, 0.8792], ["O", 0.5829, 0.0433, 0.6274], ["O", 0.7138, 0.4738, 0.7596], ["O", 0.5159, 0.6147, 0.6699], ["Nb", 0.6777, 0.8889, 0.8077], ["O", 0.6146, 0.3382, 0.8025], ["P", 0.8183, 0.8433, 0.6932], ["O", 0.4699, 0.3182, 0.8453], ["O", 0.5318, 0.5103, 0.9659], ["O", 0.361, 0.7167, 0.631], ["O", 0.6009, 0.9812, 0.8319], ["P", 0.0066, 0.5902, 0.6466], ["O", 0.3424, 0.2552, 0.9629], ["O", 0.6095, 0.2337, 0.9068], ["O", 0.1483, 0.411, 0.9666], ["O", 0.368, 0.6365, 0.9656], ["O", 0.2997, 0.9644, 0.912], ["O", 0.896, 0.5731, 0.8009], ["O", 0.2395, 0.7948, 0.7118], ["O", 0.8746, 0.2758, 0.9095], ["O", 0.7762, 0.4805, 0.9234], ["O", 0.6306, 0.2118, 0.8469], ["Nb", 0.3954, 0.9936, 0.7032], ["O", 0.8497, 0.1765, 0.6275], ["O", 0.271, 0.4909, 0.822], ["O", 0.4819, 0.9765, 0.7398], ["O", 0.8863, 0.7284, 0.7614], ["O", 0.4596, 0.2802, 0.7557], ["Nb", 0.1522, 0.1443, 0.6976], ["O", 0.9487, 0.4957, 0.9612], ["O", 0.9816, 0.3556, 0.7543], ["O", 0.6484, 0.0436, 0.9242], ["O", 0.3506, 0.3562, 0.6817], ["O", 0.7419, 0.6104, 0.6273], ["P", 0.2601, 0.5171, 0.9472], ["P", 0.0722, 0.5123, 0.7507], ["O", 0.4904, 0.7181, 0.8088], ["P", 0.6355, 0.3358, 0.9284], ["P", 0.3929, 0.5588, 0.8038], ["O", 0.6944, 0.7866, 0.7714], ["P", 0.7031, 0.1779, 0.641], ["O", 0.0197, 0.7016, 0.6269], ["O", 0.1711, 0.9556, 0.6213], ["O", 0.8801, 0.1577, 0.9623], ["O", 0.9635, 0.569, 0.749], ["O", 0.4998, 0.9998, 0.9643], ["O", 0.1054, 0.5283, 0.7163], ["Nb", 0.5033, 0.7814, 0.6581], ["O", 0.1138, 0.2935, 0.6266], ["O", 0.4316, 0.82, 0.927], ["O", 0.1951, 0.1208, 0.657], ["O", 0.2502, 0.0003, 0.8597], ["O", 0.9596, 0.0293, 0.6281], ["O", 0.0962, 0.2044, 0.7266], ["O", 0.7977, 0.0594, 0.7868], ["O", 0.2375, 0.7756, 0.8819], ["O", 0.016, 0.6698, 0.9217], ["O", 0.7234, 0.1869, 0.6712], ["P", 0.5057, 0.2326, 0.8277], ["O", 0.1012, 0.1976, 0.9358], ["O", 0.7502, 0.1093, 0.7314], ["O", 0.1071, 0.6482, 0.6718], ["O", 0.9439, 0.9695, 0.9608], ["O", 0.2045, 0.8132, 0.961], ["P", 0.9586, 0.0989, 0.9444], ["O", 0.6099, 0.4598, 0.6684], ["P", 0.5891, 0.3212, 0.7704], ["P", 0.7873, 0.1259, 0.9067], ["O", 0.4859, 0.9134, 0.6816], ["O", 0.6342, 0.3063, 0.9601], ["O", 0.6322, 0.8221, 0.6292], ["O", 0.0034, 0.182, 0.6719], ["O", 0.443, 0.503, 0.7816], ["P", 0.8637, 0.5803, 0.7718], ["O", 0.7868, 0.8649, 0.8287], ["O", 0.7119, 0.3057, 0.6259], ["O", 0.7268, 0.0791, 0.8754], ["O", 0.1993, 0.5976, 0.7666], ["O", 0.6349, 0.8692, 0.9605], ["P", 0.603, 0.0683, 0.8565], ["O", 0.9728, 0.9471, 0.6947], ["O", 0.5638, 0.1695, 0.7109], ["O", 0.8565, 0.6646, 0.9607], ["O", 0.9322, 0.9684, 0.7522], ["Nb", 0.9569, 0.165, 0.7634], ["P", 0.4596, 0.4606, 0.6627], ["P", 0.2046, 0.6566, 0.6982], ["O", 0.4367, 0.4431, 0.6308], ["P", 0.623, 0.1184, 0.7363], ["O", 0.8599, 0.0386, 0.9159], ["P", 0.2747, 0.0604, 0.6427], ["P", 0.9895, 0.1694, 0.6407], ["O", 0.0153, 0.4772, 0.6303], ["P", 0.7518, 0.5796, 0.6577], ["Nb", 0.2253, 0.7694, 0.9242]]}, "structure_after_r2scan": {"lattice_angstrom": [[9.567, 5.524, 0.0], [-9.567, 5.524, 0.0], [0.0, 0.0, 47.489]], "sites_fractional": [["Ga", 0.0027, 0.498, 0.5902], ["Ga", 0.1678, 0.8388, 0.5908], ["Ga", 0.9983, 0.0005, 0.59], ["Ga", 0.1677, 0.3316, 0.5902], ["Ga", 0.3378, 0.6732, 0.5926], ["Ga", 0.3405, 0.1675, 0.5881], ["Ga", 0.5004, 0.4973, 0.594], ["Ga", 0.664, 0.8316, 0.5929], ["Ga", 0.5086, 0.0036, 0.5898], ["Ga", 0.6704, 0.3293, 0.5895], ["Ga", 0.8351, 0.6614, 0.5934], ["Ga", 0.8358, 0.1658, 0.5864], ["N", 0.1685, 0.6696, 0.5788], ["N", 0.3401, 0.9996, 0.5761], ["N", 0.1701, 0.1653, 0.5772], ["N", 0.3347, 0.502, 0.5793], ["N", 0.502, 0.8346, 0.5771], ["N", 0.507, 0.3382, 0.5775], ["N", 0.6664, 0.6653, 0.5791], ["N", 0.8296, 0.9956, 0.5764], ["N", 0.6709, 0.1669, 0.5746], ["N", 0.8361, 0.499, 0.5777], ["N", 0.9967, 0.833, 0.578], ["N", 0.0032, 0.3345, 0.576], ["Ga", 0.1678, 0.6676, 0.5369], ["Ga", 0.3346, 0.9994, 0.5356], ["Ga", 0.1668, 0.1663, 0.5359], ["Ga", 0.3344, 0.5012, 0.5372], ["Ga", 0.5007, 0.8336, 0.5365], ["Ga", 0.5017, 0.3354, 0.5363], ["Ga", 0.6665, 0.6667, 0.5376], ["Ga", 0.8317, 0.9978, 0.5357], ["Ga", 0.6663, 0.1664, 0.5347], ["Ga", 0.8338, 0.5006, 0.5364], ["Ga", 0.9986, 0.8327, 0.5366], ["Ga", 0.0007, 0.3342, 0.5353], ["N", 0.0, 0.5, 0.5227], ["N", 0.1667, 0.8333, 0.5227], ["N", 0.0, 0.0, 0.5227], ["N", 0.1667, 0.3333, 0.5227], ["N", 0.3333, 0.6667, 0.5227], ["N", 0.3333, 0.1667, 0.5227], ["N", 0.5, 0.5, 0.5227], ["N", 0.6667, 0.8333, 0.5227], ["N", 0.5, 0.0, 0.5227], ["N", 0.6667, 0.3333, 0.5227], ["N", 0.8333, 0.6667, 0.5227], ["N", 0.8333, 0.1667, 0.5227], ["Ga", 0.0, 0.5, 0.4814], ["Ga", 0.1667, 0.8333, 0.4814], ["Ga", 0.0, 0.0, 0.4814], ["Ga", 0.1667, 0.3333, 0.4814], ["Ga", 0.3333, 0.6667, 0.4814], ["Ga", 0.3333, 0.1667, 0.4814], ["Ga", 0.5, 0.5, 0.4814], ["Ga", 0.6667, 0.8333, 0.4814], ["Ga", 0.5, 0.0, 0.4814], ["Ga", 0.6667, 0.3333, 0.4814], ["Ga", 0.8333, 0.6667, 0.4814], ["Ga", 0.8333, 0.1667, 0.4814], ["N", 0.1667, 0.6667, 0.468], ["N", 0.3333, 1.0, 0.468], ["N", 0.1667, 0.1667, 0.468], ["N", 0.3333, 0.5, 0.468], ["N", 0.5, 0.8333, 0.468], ["N", 0.5, 0.3333, 0.468], ["N", 0.6667, 0.6667, 0.468], ["N", 0.8333, 1.0, 0.468], ["N", 0.6667, 0.1667, 0.468], ["N", 0.8333, 0.5, 0.468], ["N", 0.0, 0.8333, 0.468], ["N", 1.0, 0.3333, 0.468], ["Ga", 0.1667, 0.6667, 0.4268], ["Ga", 0.3333, 1.0, 0.4268], ["Ga", 0.1667, 0.1667, 0.4268], ["Ga", 0.3333, 0.5, 0.4268], ["Ga", 0.5, 0.8333, 0.4268], ["Ga", 0.5, 0.3333, 0.4268], ["Ga", 0.6667, 0.6667, 0.4268], ["Ga", 0.8333, 1.0, 0.4268], ["Ga", 0.6667, 0.1667, 0.4268], ["Ga", 0.8333, 0.5, 0.4268], ["Ga", 0.0, 0.8333, 0.4268], ["Ga", 1.0, 0.3333, 0.4268], ["N", 0.0, 0.5, 0.4133], ["N", 0.1667, 0.8333, 0.4133], ["N", 0.0, 0.0, 0.4133], ["N", 0.1667, 0.3333, 0.4133], ["N", 0.3333, 0.6667, 0.4133], ["N", 0.3333, 0.1667, 0.4133], ["N", 0.5, 0.5, 0.4133], ["N", 0.6667, 0.8333, 0.4133], ["N", 0.5, 0.0, 0.4133], ["N", 0.6667, 0.3333, 0.4133], ["N", 0.8333, 0.6667, 0.4133], ["N", 0.8333, 0.1667, 0.4133], ["Ga", 0.0, 0.5, 0.3721], ["Ga", 0.1667, 0.8333, 0.3721], ["Ga", 0.0, 0.0, 0.3721], ["Ga", 0.1667, 0.3333, 0.3721], ["Ga", 0.3333, 0.6667, 0.3721], ["Ga", 0.3333, 0.1667, 0.3721], ["Ga", 0.5, 0.5, 0.3721], ["Ga", 0.6667, 0.8333, 0.3721], ["Ga", 0.5, 0.0, 0.3721], ["Ga", 0.6667, 0.3333, 0.3721], ["Ga", 0.8333, 0.6667, 0.3721], ["Ga", 0.8333, 0.1667, 0.3721], ["N", 0.1667, 0.6667, 0.3586], ["N", 0.3333, 1.0, 0.3586], ["N", 0.1667, 0.1667, 0.3586], ["N", 0.3333, 0.5, 0.3586], ["N", 0.5, 0.8333, 0.3586], ["N", 0.5, 0.3333, 0.3586], ["N", 0.6667, 0.6667, 0.3586], ["N", 0.8333, 1.0, 0.3586], ["N", 0.6667, 0.1667, 0.3586], ["N", 0.8333, 0.5, 0.3586], ["N", 0.0, 0.8333, 0.3586], ["N", 1.0, 0.3333, 0.3586], ["H", 0.3333, 1.0, 0.3371], ["H", 0.1667, 0.1667, 0.3371], ["H", 0.3333, 0.5, 0.3371], ["H", 0.5, 0.8333, 0.3371], ["H", 0.6667, 0.6667, 0.3371], ["H", 0.6667, 0.1667, 0.3371], ["H", 0.8333, 0.5, 0.3371], ["H", 0.0, 0.8333, 0.3371], ["H", 1.0, 0.3333, 0.3371], ["Ga", 0.9946, 0.4973, 0.9993], ["Ga", 0.1709, 0.8331, 0.9981], ["Ga", 0.9918, 0.9943, 0.9987], ["Ga", 0.162, 0.3369, 0.001], ["Ga", 0.3323, 0.6623, 0.0025], ["Ga", 0.3333, 0.1783, 0.9996], ["Ga", 0.5039, 0.5044, 0.0041], ["Ga", 0.6616, 0.838, 0.9986], ["Ga", 0.4983, 0.0013, 0.0021], ["Ga", 0.6644, 0.3318, 0.9994], ["Ga", 0.8343, 0.667, 0.9995], ["Ga", 0.8369, 0.1641, 0.9995], ["N", 0.1637, 0.6632, 0.0131], ["N", 0.3314, 0.0072, 0.0122], ["N", 0.1596, 0.1658, 0.0119], ["N", 0.333, 0.4958, 0.0157], ["N", 0.4956, 0.8324, 0.0146], ["N", 0.5021, 0.3342, 0.0147], ["N", 0.6718, 0.6761, 0.0129], ["N", 0.8288, 0.9963, 0.0141], ["N", 0.6702, 0.1682, 0.0127], ["N", 0.8285, 0.4987, 0.0135], ["N", 0.0036, 0.8338, 0.0121], ["N", 0.9947, 0.3338, 0.0143], ["Ga", 0.1655, 0.6659, 0.0543], ["Ga", 0.3323, 0.0009, 0.0541], ["Ga", 0.1652, 0.1663, 0.0539], ["Ga", 0.3328, 0.499, 0.0558], ["Ga", 0.5002, 0.8332, 0.0551], ["Ga", 0.5006, 0.3326, 0.0552], ["Ga", 0.6689, 0.6697, 0.0544], ["Ga", 0.8325, 0.9994, 0.0545], ["Ga", 0.6684, 0.1678, 0.0542], ["Ga", 0.8324, 0.4996, 0.0544], ["Ga", 0.0009, 0.8337, 0.0537], ["Ga", 0.9987, 0.3335, 0.0548], ["N", 0.0, 0.5, 0.0682], ["N", 0.1667, 0.8333, 0.0682], ["N", 0.0, 0.0, 0.0682], ["N", 0.1667, 0.3333, 0.0682], ["N", 0.3333, 0.6667, 0.0682], ["N", 0.3333, 0.1667, 0.0682], ["N", 0.5, 0.5, 0.0682], ["N", 0.6667, 0.8333, 0.0682], ["N", 0.5, 0.0, 0.0682], ["N", 0.6667, 0.3333, 0.0682], ["N", 0.8333, 0.6667, 0.0682], ["N", 0.8333, 0.1667, 0.0682], ["Ga", 0.0, 0.5, 0.1094], ["Ga", 0.1667, 0.8333, 0.1094], ["Ga", 0.0, 0.0, 0.1094], ["Ga", 0.1667, 0.3333, 0.1094], ["Ga", 0.3333, 0.6667, 0.1094], ["Ga", 0.3333, 0.1667, 0.1094], ["Ga", 0.5, 0.5, 0.1094], ["Ga", 0.6667, 0.8333, 0.1094], ["Ga", 0.5, 0.0, 0.1094], ["Ga", 0.6667, 0.3333, 0.1094], ["Ga", 0.8333, 0.6667, 0.1094], ["Ga", 0.8333, 0.1667, 0.1094], ["N", 0.1667, 0.6667, 0.1229], ["N", 0.3333, 1.0, 0.1229], ["N", 0.1667, 0.1667, 0.1229], ["N", 0.3333, 0.5, 0.1229], ["N", 0.5, 0.8333, 0.1229], ["N", 0.5, 0.3333, 0.1229], ["N", 0.6667, 0.6667, 0.1229], ["N", 0.8333, 1.0, 0.1229], ["N", 0.6667, 0.1667, 0.1229], ["N", 0.8333, 0.5, 0.1229], ["N", 0.0, 0.8333, 0.1229], ["N", 1.0, 0.3333, 0.1229], ["Ga", 0.1667, 0.6667, 0.1641], ["Ga", 0.3333, 1.0, 0.1641], ["Ga", 0.1667, 0.1667, 0.1641], ["Ga", 0.3333, 0.5, 0.1641], ["Ga", 0.5, 0.8333, 0.1641], ["Ga", 0.5, 0.3333, 0.1641], ["Ga", 0.6667, 0.6667, 0.1641], ["Ga", 0.8333, 1.0, 0.1641], ["Ga", 0.6667, 0.1667, 0.1641], ["Ga", 0.8333, 0.5, 0.1641], ["Ga", 0.0, 0.8333, 0.1641], ["Ga", 1.0, 0.3333, 0.1641], ["N", 0.0, 0.5, 0.1776], ["N", 0.1667, 0.8333, 0.1776], ["N", 0.0, 0.0, 0.1776], ["N", 0.1667, 0.3333, 0.1776], ["N", 0.3333, 0.6667, 0.1776], ["N", 0.3333, 0.1667, 0.1776], ["N", 0.5, 0.5, 0.1776], ["N", 0.6667, 0.8333, 0.1776], ["N", 0.5, 0.0, 0.1776], ["N", 0.6667, 0.3333, 0.1776], ["N", 0.8333, 0.6667, 0.1776], ["N", 0.8333, 0.1667, 0.1776], ["Ga", 0.0, 0.5, 0.2188], ["Ga", 0.1667, 0.8333, 0.2188], ["Ga", 0.0, 0.0, 0.2188], ["Ga", 0.1667, 0.3333, 0.2188], ["Ga", 0.3333, 0.6667, 0.2188], ["Ga", 0.3333, 0.1667, 0.2188], ["Ga", 0.5, 0.5, 0.2188], ["Ga", 0.6667, 0.8333, 0.2188], ["Ga", 0.5, 0.0, 0.2188], ["Ga", 0.6667, 0.3333, 0.2188], ["Ga", 0.8333, 0.6667, 0.2188], ["Ga", 0.8333, 0.1667, 0.2188], ["N", 0.1667, 0.6667, 0.2322], ["N", 0.3333, 1.0, 0.2322], ["N", 0.1667, 0.1667, 0.2322], ["N", 0.3333, 0.5, 0.2322], ["N", 0.5, 0.8333, 0.2322], ["N", 0.5, 0.3333, 0.2322], ["N", 0.6667, 0.6667, 0.2322], ["N", 0.8333, 1.0, 0.2322], ["N", 0.6667, 0.1667, 0.2322], ["N", 0.8333, 0.5, 0.2322], ["N", 0.0, 0.8333, 0.2322], ["N", 1.0, 0.3333, 0.2322], ["H", 0.3333, 1.0, 0.2537], ["H", 0.1667, 0.1667, 0.2537], ["H", 0.3333, 0.5, 0.2537], ["H", 0.5, 0.8333, 0.2537], ["H", 0.6667, 0.6667, 0.2537], ["H", 0.6667, 0.1667, 0.2537], ["H", 0.8333, 0.5, 0.2537], ["H", 0.0, 0.8333, 0.2537], ["H", 1.0, 0.3333, 0.2537], ["O", 0.6502, 0.2107, 0.7625], ["O", 0.6999, 0.85, 0.686], ["O", 0.2537, 0.0532, 0.7104], ["O", 0.3867, 0.1672, 0.6253], ["O", 0.4704, 0.9873, 0.8748], ["O", 0.4186, 0.0865, 0.8145], ["O", 0.7959, 0.6908, 0.675], ["P", 0.5512, 0.9211, 0.9445], ["O", 0.3671, 0.021, 0.6653], ["P", 0.8152, 0.7996, 0.7555], ["O", 0.776, 0.7382, 0.7239], ["O", 0.5161, 0.3792, 0.9232], ["P", 0.9029, 0.5778, 0.9426], ["O", 0.071, 0.2048, 0.787], ["O", 0.3379, 0.4456, 0.9319], ["O", 0.2016, 0.5699, 0.9247], ["O", 0.295, 0.6266, 0.6828], ["P", 0.4297, 0.393, 0.9471], ["O", 0.8372, 0.5033, 0.6627], ["P", 0.3108, 0.9538, 0.8815], ["O", 0.5801, 0.037, 0.6271], ["O", 0.7129, 0.4626, 0.7599], ["O", 0.4931, 0.5917, 0.6712], ["Nb", 0.6547, 0.8666, 0.8058], ["O", 0.607, 0.3297, 0.8022], ["P", 0.8086, 0.8183, 0.6949], ["O", 0.4725, 0.3106, 0.846], ["O", 0.5319, 0.5119, 0.9658], ["O", 0.3593, 0.7134, 0.6307], ["O", 0.5951, 0.9669, 0.8328], ["P", 0.9844, 0.5816, 0.6462], ["O", 0.3439, 0.2581, 0.9632], ["O", 0.6052, 0.2271, 0.9079], ["O", 0.1472, 0.4096, 0.9665], ["O", 0.3653, 0.6348, 0.9656], ["O", 0.3103, 0.9702, 0.9148], ["O", 0.8944, 0.5377, 0.8012], ["O", 0.2287, 0.7829, 0.7112], ["O", 0.8724, 0.2727, 0.9106], ["O", 0.7757, 0.4774, 0.9233], ["O", 0.6338, 0.2057, 0.8461], ["Nb", 0.3887, 0.9838, 0.7053], ["O", 0.8478, 0.1707, 0.6278], ["O", 0.2371, 0.4987, 0.8194], ["O", 0.4785, 0.9661, 0.7413], ["O", 0.8805, 0.7141, 0.7682], ["O", 0.4587, 0.2721, 0.7551], ["Nb", 0.1412, 0.1254, 0.697], ["O", 0.9489, 0.4945, 0.9611], ["O", 0.9733, 0.3421, 0.7514], ["O", 0.6481, 0.0363, 0.9236], ["O", 0.3268, 0.3302, 0.6806], ["O", 0.7104, 0.5762, 0.6275], ["P", 0.2585, 0.5159, 0.947], ["P", 0.0627, 0.4978, 0.7473], ["O", 0.4646, 0.7058, 0.803], ["P", 0.6344, 0.3337, 0.9286], ["P", 0.354, 0.5476, 0.8], ["O", 0.6829, 0.7676, 0.7698], ["P", 0.6986, 0.1702, 0.6412], ["O", 0.9764, 0.6814, 0.6258], ["O", 0.1917, 0.9158, 0.6262], ["O", 0.8805, 0.155, 0.9625], ["O", 0.9605, 0.5625, 0.7487], ["O", 0.5016, 0.9969, 0.964], ["O", 0.0788, 0.516, 0.7122], ["Nb", 0.4932, 0.7665, 0.6594], ["O", 0.1119, 0.2889, 0.6272], ["O", 0.4305, 0.8143, 0.9269], ["O", 0.1803, 0.0849, 0.6569], ["O", 0.2584, 0.026, 0.8647], ["O", 0.9597, 0.0242, 0.6272], ["O", 0.0839, 0.1793, 0.7266], ["O", 0.7855, 0.04, 0.7863], ["O", 0.2333, 0.7885, 0.8825], ["O", 0.0149, 0.67, 0.9216], ["O", 0.7189, 0.1771, 0.6713], ["P", 0.5025, 0.2236, 0.8277], ["O", 0.1032, 0.1919, 0.9369], ["O", 0.7452, 0.0968, 0.7317], ["O", 0.0898, 0.6576, 0.6702], ["O", 0.9399, 0.9646, 0.961], ["O", 0.2042, 0.8084, 0.9612], ["P", 0.9582, 0.0956, 0.9443], ["O", 0.5868, 0.4361, 0.6697], ["P", 0.5866, 0.3114, 0.7702], ["P", 0.7874, 0.1236, 0.9063], ["O", 0.4778, 0.8929, 0.6832], ["O", 0.6333, 0.3072, 0.9605], ["O", 0.6318, 0.8161, 0.6312], ["O", 0.9973, 0.1683, 0.6717], ["O", 0.3933, 0.4753, 0.7795], ["P", 0.8625, 0.5628, 0.7732], ["O", 0.7505, 0.8262, 0.8274], ["O", 0.7078, 0.2984, 0.6262], ["O", 0.7284, 0.0765, 0.8753], ["O", 0.1983, 0.5832, 0.7604], ["O", 0.633, 0.8641, 0.9604], ["P", 0.6027, 0.0622, 0.856], ["O", 0.9617, 0.9272, 0.6941], ["O", 0.5605, 0.1578, 0.7118], ["O", 0.8544, 0.6601, 0.9608], ["O", 0.9267, 0.9497, 0.7534], ["Nb", 0.9439, 0.1469, 0.7629], ["P", 0.4392, 0.4402, 0.6628], ["P", 0.1849, 0.6472, 0.6957], ["O", 0.4195, 0.4285, 0.6308], ["P", 0.6195, 0.1072, 0.7371], ["O", 0.8626, 0.0382, 0.9158], ["P", 0.2807, 0.0467, 0.6438], ["P", 0.987, 0.1621, 0.6405], ["O", 0.0109, 0.4781, 0.6305], ["P", 0.7283, 0.554, 0.6581], ["Nb", 0.2257, 0.769, 0.9237]]}, "definitions": "The barrier for holes is the channel's valence edge less the insulator's, and that for electrons is the insulator's conduction edge less the channel's. By our own rule, the glass's valence edge passes over one filled level for every 20 anions, which in oxides usually puts it 0.2 to 0.7 eV under the highest, and with nitrogen can put it further. Its conduction edge passes over up to as many empty levels that are spread over fewer than ten atoms.", "run_times": ["r²SCAN and HSE06 on the channel's crystal (4 atoms): 11 s on 16 vCPUs (Intel Xeon).", "melt, quench and vibrations of the glass with PET-MAD, 6 runs (105 atoms): 2,939 to 4,250 s each on 4 vCPUs (AMD EPYC).", "r²SCAN relaxation of the glass in the DFT code, 6 runs (105 atoms): 269 to 955 s each on 16 vCPUs (Intel Xeon).", "levels of the glass in the DFT code, once with HSE06 and twice with dielectric-dependent PBE0, 6 runs (105 atoms): 385 to 1,620 s each on 16 vCPUs (Intel Xeon).", "melt and quench of the insulator on the channel with PET-MAD, 10 runs (282 atoms): 523 to 1,828 s each on 16 vCPUs (AMD EPYC, Intel Xeon).", "r²SCAN relaxation of the stack in the DFT code, 10 runs (372 atoms): 819 to 1,743 s each on 16 vCPUs (Intel Xeon)."]}